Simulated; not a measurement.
{"formula": "SrAg4Sb2", "space_group": "R-3m", "property": "surface energy and work function", "of": {"face": "(0 0 0 1)", "termination": "Ag, with Ag at 1.03 Å and Sb at 1.64 Å beneath it as cut"}, "method": {"name": "r²SCAN on a slab", "program": "dft", "known_error": "In our r²SCAN tests, work functions were 0.2 eV too low on average and up to 0.7 (37 faces of 16 crystals), and five elements' mean surface energies within 21% of measurement; compounds' are untested."}, "notes": ["The surface stress is rough: in our test on one face of a metal, it went from 0.8 to 1.9 N/m with the mesh and the thickness.", "The cut breaks 20.5 Ag–Ag (2.99 to 3.25 Å) and 10.2 Ag–Sb (2.83 Å) bonds per nm², for the two new faces together.", "The slab is bare and stoichiometric. A learned potential (PET-OMat) chose its cut and starting positions, from which r²SCAN relaxed it. A reconstruction may have been missed, and no other thickness was tried.", "The values leave out spin–orbit coupling."], "caution": "Some of these results are doubtful; see the notes after them.", "values": {"surface_energy_J_per_m2": 0.61, "work_function_eV": 3.53, "tensile_surface_stress_averaged_over_directions_N_per_m": -0.7, "outer_atoms_move_out_from_slab_middle_A": {"Ag": -0.43}}, "structure": {"cell": {"a": 4.747, "c": 25.348}, "sites": [["Sr", "3a", 0, 0, 0], ["Ag", "6c", 0, 0, 0.1431], ["Ag", "6c", 0, 0, 0.4359], ["Sb", "6c", 0, 0, 0.2548]], "relaxed_in": "r²SCAN", "starting_structure": "a measured one from the Crystallography Open Database", "slab": {"atoms": 14, "thickness_A": 16.9, "surface_cell": {"a": 4.75, "b": 4.75, "gamma": 120.0}}}, "ground_state": {"method": "r²SCAN", "program": "dft", "energy_above_hull_meV_per_atom": 14, "magnetic_order": "none"}, "notes_on_the_results": {"notes": ["Another cut of this face, which the learned potential puts about as low or lower, wasn't calculated to the end or failed a check."]}, "run_times": {"this_property": ["The learned potential PET-OMat, first guess at the structure, which DFT may not use (7 atoms): 10 s on 4 vCPUs (AMD EPYC).", "The learned potential PET-OMat, screening and relaxations of candidate slabs, 3 runs (at most 112 atoms): from 30 s (1 face) to 5.6 min (14 faces) on 16 vCPUs, summing to 7.7 min.", "r²SCAN relaxation in a fixed cell, 4 runs (cell with vacuum): from 13 s (14 atoms, 64 k-points, 4 steps) to 1.7 min (28 atoms, 40 k-points, 6 steps) on 16 vCPUs (AMD EPYC), summing to 4.2 min.", "r²SCAN single point, 4 runs: from 62 s (14 atoms, 672 k-points) to 76 s (28 atoms, 84 k-points, cell with vacuum) on 16 vCPUs (AMD EPYC), summing to 4.6 min.", "r²SCAN single point, 4 runs: from 37 s (14 atoms, 144 k-points, cell with vacuum) to 2.0 min (7 atoms, 1,344 k-points) on 4 vCPUs (AMD EPYC), summing to 5.2 min.", "Together these used 4.8 vCPU-hours.", "These runs were for 4 cuts of its faces together."]}}